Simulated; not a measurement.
{"formula": "CaMg2BiAs", "space_group": "P3m1", "property": "refractive index and optical absorption", "method": {"name": "r²SCAN+rVV10 by independent particles, moved to HSE06's gap, without excitons, local fields, phonons or spin–orbit coupling", "program": "dft", "known_error": "In our test on PbTe, whose gap spin–orbit coupling nearly closes, this method falsely made it a solar cell of 28% efficiency."}, "notes": ["If p, d or f levels of Bi form a band edge, spin–orbit coupling mixes them, which can shrink the spread between polarisations.", "The onsets share the error of HSE06's gap. In our tests on 56 compounds of Tl, Pb or Bi, HSE06 without spin–orbit coupling missed the measured gap by 0.5 eV on average, and was usually too wide.", "The remaining notes are on the crystal's structure and ground state.", "The ground state's two gaps alone don't show whether spin–orbit coupling has inverted the bands.", "Without spin–orbit coupling, the gap in r²SCAN+rVV10 of a compound of Pb, Bi or Po can be far wider than the real one, as it is in PbTe and Bi₂Te₃.", "With spin–orbit coupling a gap in r²SCAN+rVV10 is usually too narrow, unless the bands are inverted, so it needn't be nearer the real one than the gap without."], "caution": "Some of these results are doubtful; see the notes after them.", "values": {"refractive_index_at_long_wavelengths": 3.09, "electronic_permittivity": 9.54, "refractive_index_at_589_nm": 3.72, "refractive_index_at_589_nm_by_polarisation": {"across c": 3.71, "along c": 3.74}, "birefringence_at_long_wavelengths": 0.091, "birefringence_at_589_nm": 0.03, "abbe_number": null, "onset_of_direct_absorption_at_1_per_μm_eV": 1.52, "onset_above_band_gap_eV": 0.33, "onset_of_direct_absorption_at_10_per_μm_eV": 2.35, "direct_absorption_at_589_nm_per_μm": 2.5, "efficiency_of_an_ideal_solar_cell_0.5_μm_thick_by_direct_absorption_percent": 23.7}, "structure": {"cell": {"a": 4.535, "c": 7.38}, "sites": [["Ca", "1a", 0, 0, 0], ["Mg", "1b", "1/3", "2/3", 0.3395], ["Mg", "1c", "2/3", "1/3", 0.5992], ["Bi", "1b", "1/3", "2/3", 0.7441], ["As", "1c", "2/3", "1/3", 0.2346]], "relaxed_in": "r²SCAN+rVV10", "starting_structure": "a calculated one from the Open Quantum Materials Database"}, "ground_state": {"method": "r²SCAN+rVV10", "program": "dft", "energy_above_hull_meV_per_atom": 38, "magnetic_order": "none"}, "notes_on_the_results": {"notes": ["Spin–orbit coupling takes much of HSE06's gap, so this spectrum, which lacks it, may be far from the real one.", "Every transition is moved up by 0.04 eV, which makes the least direct gap 1.20 eV, as in HSE06. That is also its band gap.", "The transition across r²SCAN+rVV10's least direct gap, at Γ, is allowed: its Kane energy 2|p|²/m is 2.16 eV, as a mean over polarisations (3.2 across c and 0.00 along c). That is summed over the 2 transitions within about 0.03 eV of the lowest.", "Direct absorption that is under 1 per μm, but can still matter in a thick piece, begins at the least direct gap of 1.20 eV.", "Some polarisation reaches 1 per μm at 1.47 eV, and at 1.91 eV all of them do, a spread of 0.44 eV. By axis, it is first reached at 1.91 eV across c and 1.47 eV along c.", "Up to 8 eV, the mean ε₂, smoothed, has a peak of 21 at 3.6 eV.", "Light of 589 nm lies above the direct gap, so the index there is the real part of a complex one, which we haven't tested and which can change fast with the wavelength. The mean index rises by 0.5411 from 656 to 486 nm, for an Abbe number of 5.0, which doesn't count, since the crystal absorbs at or near those wavelengths.", "Sunlight (AM1.5G) offers 40.0 mA/cm² above the band gap of 1.20 eV, of which a film 500 nm thick on a mirror, with no reflection at its front, absorbs 28.7. With only the radiative loss of a perfect absorber with that gap, a film's efficiency would be 23.7%.", "Spin–orbit coupling, which is left out, narrows the least direct gap by 0.58 eV, and may move the onsets by as much. The absorption at 589 nm could then be much stronger. A solar cell's efficiency could be far from this one."]}, "run_times": {"this_property": ["HSE06 single point (5 atoms, 144 k-points): 16 s on 16 vCPUs (AMD EPYC).", "r²SCAN+rVV10 single point with independent-particle optics, 2 runs (5 atoms, 144 k-points): 13 s (1 k-point for the optics, 14 empty bands) and 4.0 min (30 empty bands) on 4 vCPUs (AMD EPYC).", "Together these used 21 vCPU-minutes."]}}